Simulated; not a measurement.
{"formula": "Na3VB6O13", "space_group": "P2_12_12_1", "property": "relaxed structure and ground state", "method": {"name": "AM05", "program": "VASP 6.6.1", "in_general": "The crystal is relaxed with density functional theory in VASP, a plane-wave PAW code, using AM05, a GGA functional, with spin. DFT starts from a learned potential's guess (PET-MAD or PET-OMat) where that lies near the starting structure, and from the starting structure too where the guess goes far. A few collinear magnetic orders are tried wherever a moment survives, and the relaxation keeps the starting symmetry unless such an order lowers it. All this is at 0 K, for perfectly ordered crystals, without zero-point energy, spin–orbit coupling, a Hubbard U or long-range dispersion forces. VASP gives the energies, forces and stresses, and our own optimiser moves the atoms and the cell, with the stress corrected for the finite cutoff."}, "values": {"volume_Å3_per_atom": 11.1, "density_g_per_cm3": 2.55, "band_gap_eV": 3.57, "least_direct_gap_eV": 3.57, "magnetic_order": "none"}, "structure": {"cell": {"a": 7.742, "b": 10.292, "c": 12.822}, "sites": [["Na", "4a", 0.1252, 0.0035, 0.0241], ["Na", "4a", 0.2342, 0.2954, 0.2586], ["Na", "4a", 0.2349, 0.7286, 0.2573], ["V", "4a", 0.051, 0.983, 0.7442], ["B", "4a", 0.0212, 0.6298, 0.0738], ["B", "4a", 0.0225, 0.3713, 0.074], ["B", "4a", 0.0996, 0.0019, 0.2797], ["B", "4a", 0.2077, 0.2769, 0.5047], ["B", "4a", 0.2134, 0.7241, 0.5007], ["B", "4a", 0.2122, 0.5023, 0.9411], ["O", "4a", 0.0204, 0.8332, 0.7848], ["O", "4a", 0.0406, 0.1174, 0.3179], ["O", "4a", 0.0372, 0.0785, 0.8464], ["O", "4a", 0.0394, 0.8862, 0.3179], ["O", "4a", 0.1198, 0.8363, 0.494], ["O", "4a", 0.0956, 0.5004, 0.0367], ["O", "4a", 0.1235, 0.1615, 0.4929], ["O", "4a", 0.112, 0.5237, 0.8457], ["O", "4a", 0.1668, 0.388, 0.4497], ["O", "4a", 0.1563, 0.7259, 0.0733], ["O", "4a", 0.1598, 0.2764, 0.0756], ["O", "4a", 0.1917, 0.6201, 0.434], ["O", "4a", 0.2226, 0.0009, 0.2016]], "relaxed_in": "AM05", "starting_structure": "a measured one from the Crystallography Open Database", "before_relaxation": {"space_group": "P2_12_12_1", "cell": {"a": 7.736, "b": 10.188, "c": 12.57}, "sites": [["Na", "4a", 0.1306, 0.0018, 0.0246], ["Na", "4a", 0.2315, 0.2884, 0.2622], ["Na", "4a", 0.236, 0.721, 0.2615], ["V", "4a", 0.0479, 0.9927, 0.7483], ["B", "4a", 0.0315, 0.6298, 0.0751], ["B", "4a", 0.0324, 0.3701, 0.0746], ["B", "4a", 0.096, 0.0005, 0.2776], ["B", "4a", 0.1987, 0.2742, 0.5053], ["B", "4a", 0.1994, 0.726, 0.5051], ["B", "4a", 0.225, 0.5015, 0.9411], ["O", "4a", 0.0269, 0.8519, 0.8116], ["O", "4a", 0.0315, 0.117, 0.3147], ["O", "4a", 0.0365, 0.1083, 0.8386], ["O", "4a", 0.0358, 0.884, 0.3163], ["O", "4a", 0.108, 0.8393, 0.4981], ["O", "4a", 0.11, 0.4998, 0.0392], ["O", "4a", 0.1118, 0.1585, 0.4954], ["O", "4a", 0.124, 0.5103, 0.8428], ["O", "4a", 0.1614, 0.3841, 0.4459], ["O", "4a", 0.1652, 0.7283, 0.0754], ["O", "4a", 0.1669, 0.2728, 0.077], ["O", "4a", 0.1709, 0.6195, 0.4392], ["O", "4a", 0.2247, 0.0007, 0.2017]]}}, "measured": ["The calculation began from the structure of COD 4502270 (Fan et al., Crystal Growth & Design, 2009, doi:10.1021/cg900877h)."], "notes_on_the_results": {"notes": ["Relaxed Na₃VB₆O₁₃: space group P2_12_12_1, 92 atoms in the primitive cell, 11.10 Å³ per atom, 2.55 g/cm³", "Neighbours: Na1 and Na3 have 8 O at 2.35 to 3.07 Å [more O from 3.35 Å]. Na2 has 7 O at 2.34 to 3.00 Å [1 more O at 3.12 Å]. V has 4 O (2 at 1.64, 1 at 1.76 and 1 at 1.84 Å) [VO₄ tetrahedron, uneven bonds, angles 104 to 118°]. B1, B2 and B6 have 4 O at 1.44 to 1.53 Å. B3, B4 and B5 have 3 O at 1.36 to 1.38 Å. O1 has 1 V at 1.64 Å and 2 Na at 2.34 and 2.36 Å. O2, O4, O9 and O12 have 2 B at 1.36 to 1.47 Å (121 to 125° apart) and 2 Na at 2.35 to 2.78 Å. O3 has 1 V at 1.64 Å and 3 Na (1 at 2.50, 1 at 2.89 and 1 at 3.00 Å). O5 and O7 have 2 B at 1.36 to 1.45 Å (129 to 131° apart) and 1 Na at 2.60 to 2.61 Å. O6 has 3 B (2 at 1.52 and 1 at 1.53 Å). O8 and O13 have 1 B at 1.38 to 1.46 Å, 1 V at 1.76 to 1.84 Å (B–O–V 116 to 153°) and 2 Na (1 at 2.40 to 2.48 and 1 at 2.89 to 3.07 Å). O10 and O11 have 2 B at 1.37 to 1.44 Å (121 to 123° apart) and 2 Na (1 at 2.42 to 2.44 and 1 at 2.90 to 2.94 Å). The shortest Na–B distance is 2.98 Å, Na–V 3.28 Å and Na–Na 3.70 Å.", "DFT ends in this structure both from the starting structure and from a learned potential's guess.", "Elemental O couldn't be calculated in AM05, so there is no formation energy.", "Magnetism: no moments survive from a start with parallel spins.", "Band gap (AM05): 3.57 eV, direct, at Γ."]}, "run_times": {"this_calculation": ["The learned potential PET-OMat, first guess at the structure, which DFT may not use (92 atoms): 46 s on 4 vCPUs (AMD EPYC).", "VASP, AM05 single point, 3 runs (92 atoms): from 12 min (8 k-points, spin-polarised, light settings) to 16 min (24 k-points) on 32 vCPUs, summing to 42 min.", "The learned potential PET-OMat, finite-difference Hessian to precondition DFT's relaxation, 2 runs (92 atoms): 45 to 50 s each on 4 vCPUs (AMD EPYC).", "VASP, AM05 relaxation, 2 runs (92 atoms): 46 min (4 k-points, 10 steps) and 66 min (8 k-points, 6 steps) on 32 vCPUs (Intel Xeon).", "VASP, AM05 single point with band energies (92 atoms, 12 k-points, bands at 32 k-points): 36 min on 32 vCPUs (Intel Xeon).", "Together these used 102 vCPU-hours."]}}